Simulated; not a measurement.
{"formula": "K2H2Po", "space_group": "C2/c", "property": "effective masses", "method": {"name": "r²SCAN+rVV10 without spin–orbit coupling or phonons, as the bare bands' conductivity masses, averaged over each edge's carriers at 300 K", "program": "The DFT code and BoltzTraP2 26.3.1"}, "notes": ["A carrier's mass is the harmonic mean over directions.", "The distance to the next band is the least at one k-point, among the states within 0.1 eV of the edge.", "Spin–orbit coupling on its heavy atoms can change the masses markedly.", "Coordinates of k are in the reciprocal axes of the conventional cell.", "The remaining notes are on the crystal's structure and ground state.", "Nearly all the compounds of Po from which the hull is built are copies of like elements' compounds, so a missing competing phase is likelier than usual.", "Without spin–orbit coupling, the gap in r²SCAN+rVV10 of a compound of Pb, Bi or Po can be far wider than the real one, as it is in PbTe and Bi₂Te₃.", "With spin–orbit coupling a gap in r²SCAN+rVV10 is usually too narrow, so it needn't be nearer the real one than the gap without."], "caution": "Some of these results are doubtful; see the notes after them.", "values": {"electron_mass_mₑ": 0.96, "electron_masses_by_direction_mₑ": {"along c": 0.67, "along b": 0.83, "normal to the bc plane": 2.3}, "electron_density_of_states_mass_mₑ": 1.4, "effective_density_of_conduction_states_at_300_K_per_cm3": 4e+19, "conduction_bottom_at": "zone-boundary point k = (1, 0, 0)", "distance_to_the_next_conduction_band_eV": 0.09, "hole_mass_mₑ": 12, "hole_masses_by_direction_mₑ": {"at 8° from [101]": 9.6, "along b": 11, "at 9° from [10−1]": 18}, "hole_density_of_states_mass_mₑ": 26, "effective_density_of_valence_states_at_300_K_per_cm3": 3.3e+21, "valence_top_at": "near k = (0.79, 0.26, −0.18)", "distance_to_the_next_valence_band_eV": 0.0}, "structure": {"cell": {"a": 10.311, "b": 5.829, "c": 10.137, "beta": 110.58}, "sites": [["K", "8f", 0.1273, 0.2341, 0.1272], ["H", "8f", 0.223, 0.2942, 0.4822], ["Po", "4e", 0, 0.7302, 0.25]], "relaxed_in": "r²SCAN+rVV10", "starting_structure": "a guess, made by putting other elements into another crystal's structure, with its cell estimated from like compounds, by learned potentials and a fit to DFT's volumes"}, "ground_state": {"method": "r²SCAN+rVV10", "program": "dft", "energy_above_hull_meV_per_atom": 0, "magnetic_order": "none"}, "notes_on_the_results": {"notes": ["The valence band comes within 0.02 eV of its top at the zone-boundary point k = (1, 0, 0) too.", "HSE06 puts the conduction bottom at Γ, so the electrons' masses may differ from these.", "HSE06 puts the valence top at zone-boundary point k = (1, 0, 0), so the holes' masses may differ from these."], "on_the_method": {"known_error": "We have no test on bands as narrow as its holes', whose masses depend strongly on the functional, and whose real carriers often hop as small polarons."}}, "run_times": {"this_property": ["r²SCAN+rVV10 single point with band energies, 6 runs (10 atoms, 32 k-points): from 7 s (bands at 57 k-points) to 26 s (bands at 320 k-points) on 16 vCPUs, summing to 1.8 min.", "r²SCAN+rVV10 single point with band energies (10 atoms, 32 k-points, bands at 1 k-point): 24 s on 4 vCPUs (Intel Xeon).", "BoltzTraP2, band interpolation and Boltzmann transport (10 atoms, 8 bands, 760 irreducible k-points): 27 s on 4 vCPUs (AMD EPYC).", "Together these used 32 vCPU-minutes."]}}